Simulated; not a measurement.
{"material": "amorphous SiO₂/largely crystalline HfO₂ with an oxide layer of 75% Pr and 25% Sr", "family": "dipole layers between amorphous silica and largely crystalline hafnia", "design": {"dopant": "Sr", "codopant": "Pr", "share": 75}, "added_cations_1e14_per_cm2": {"Pr": 5.44, "Sr": 1.81}, "method": "Learned potentials made this structure. NEP89 quenched the two films, and PET-MAD relaxed them, and then, with every mass set to 25 u, melted the middle of the stack at 5000 K, held it at 3200 K for 4.5 ps, cooled it to 1400 K in 9 ps and then to 100 K, and relaxed it. r²SCAN in our DFT code at 500 eV (PAW, Γ point, dipole correction) then relaxed it for up to 12 steps, towards 0.12 eV/Å. Atoms tagged 0 stayed where the potentials put them, and those tagged 2 moved as one body. The undoped stacks' and crystalline oxides' values were calculated beforehand in our DFT code, with the same PAW files. A threshold shift is the vacuum step of a blank, which is the same stack with a layer of HfO₂, less this stack's. The learned potential is poor for open 4f shells, so it melted La in place of Pr, and only the DFT relaxation tells the two apart. There Pr is trivalent, with its 4f electrons held in the core, so their levels are left out of the gap.", "check_against_measurements": "This method missed its check: for six elements, differences between mean shifts were 0.32 V off, where 0.25 was allowed and predicting no change gives 0.44. That supports a large change's direction, and not its size. The other quantities are unchecked. No measured shift was compared for Pr. Measured with Sr alone, in other stacks: the most negative of five caps of unknown dose (Kirsch et al., Applied Physics Letters, 2008), whose shifts were 0.25 to 0.6 V in size (Sivasubramani et al., VLSI Symposium 2007).", "limits": "There is no silicon channel, gate metal or fixed charge, and the layer was put at the interface by hand. The potentials have no explicit long-range electrostatics. PET-MAD's energies favour large dipoles more than r²SCAN's do, so it probably exaggerates differences between layers. The slab's free faces can set its gap. The melt's height is fixed by an assumed volume for each oxide, which the added thickness mostly repeats.", "note": "This is one small glass. Its step scatters from glass to glass by 0.6 to 1.2 V, depending on the layer, so only the mean of many is a prediction. A state's shares are as our DFT code divides it among the atoms, and another division would give other shares.", "caution": "Some of these results are doubtful; see the notes after them.", "zero_of_the_shifts": "The blank only adds HfO₂ to HfO₂, which should shift nothing, yet its vacuum step lies 0.26 ± 0.05 V from that of the stack with no layer, for an unknown cause. So the zero of these shifts is unsure by about that much, and those from the blank were mostly more negative than the measured ones.", "threshold_shift_of_all_cells_V": {"mean": -0.801, "standard_error": 0.067, "cells": 128, "mean_from_the_stack_with_no_layer": -0.536}, "r2SCAN": {"vacuum_step_hafnia_less_silica_eV": -0.171, "slab_gap_eV": 3.569, "highest_filled_state_shares": {"Si": 0.0, "O": 0.95, "Hf": 0.05, "Pr": 0.0, "Sr": 0.0}, "lowest_empty_state_shares": {"Si": 0.06, "O": 0.58, "Hf": 0.04, "Pr": 0.29, "Sr": 0.03}, "threshold_shift_V": -1.681, "largest_force_left_eV_per_angstrom": 0.065, "dopants": {"Pr": {"effective_coordination_number": 5.56, "oxygen_bond_angstrom": 2.42, "share_of_its_oxygens_on_Si": 0.5, "share_of_its_oxygens_on_Hf": 0.54}, "Sr": {"effective_coordination_number": 5.25, "oxygen_bond_angstrom": 2.551, "share_of_its_oxygens_on_Si": 0.7, "share_of_its_oxygens_on_Hf": 0.6}}, "Si_O_Si_bridges": 41, "oxygens_on_one_Si": 14, "O_O_bonds": 0}, "structure_from_the_learned_potentials": {"cell_angstrom": [10.5, 10.5, 29.0], "elements": "Si Si Si O O O O O Si O O O O O O O O O Si O Si O O O Si O O O O O Si O Si O O Si Si O Si Si Si O O O Si O O O Si O O Si O Si Si O O O O O O O O Si O O O Si Si O Si Si Hf O O Hf Hf O Hf O O O O O O Hf O Hf O Hf Hf O O Hf Hf O O O O Hf O O Hf O O O O Hf Hf Hf O Hf O O O O O Hf O O O O O Hf O Hf Hf O Hf O O O Hf O Hf O O O O O Hf O O O Pr Pr O O O O O Pr Pr Pr O Sr O Sr O O O O Pr", "tags": "1010001100100101101101001010101101011000111101100110110100011001010110001221222122211212222212121222111211211122111121211121212211112222212111211111111111111111111", "positions_angstrom": [[5.104, 5.574, 11.234], [5.356, 6.507, 5.685], [5.663, 1.399, 8.912], [4.18, 5.397, 5.524], [1.628, 4.806, 5.452], [1.114, 8.47, 7.619], [5.354, 1.652, 10.546], [6.529, 4.72, 15.369], [8.049, 5.33, 5.897], [6.78, 2.412, 8.35], [3.834, 0.945, 13.897], [6.089, 2.103, 5.833], [2.906, 4.525, 7.748], [5.656, 9.618, 11.708], [0.042, 10.028, 5.82], [7.996, 3.216, 11.095], [6.73, 5.505, 11.254], [6.75, 5.894, 5.092], [3.125, 5.541, 9.007], [7.64, 9.786, 15.527], [1.043, 8.726, 6.027], [5.581, 7.995, 9.56], [2.514, 9.02, 5.468], [9.442, 9.755, 8.153], [0.591, 1.739, 9.337], [4.476, 9.098, 7.371], [4.661, 7.147, 11.738], [7.927, 3.803, 6.405], [1.303, 0.325, 14.518], [8.487, 1.21, 6.602], [8.167, 4.819, 10.977], [1.873, 0.854, 9.92], [0.017, 8.71, 8.777], [9.938, 5.391, 14.761], [3.513, 2.834, 5.811], [2.669, 10.329, 13.798], [8.85, 1.874, 11.42], [0.571, 7.324, 5.366], [4.574, 1.642, 6.184], [4.758, 7.742, 8.205], [6.346, 0.352, 10.908], [9.731, 1.295, 10.185], [6.47, 0.005, 9.305], [7.723, 0.679, 11.689], [0.358, 5.767, 5.805], [0.87, 3.229, 9.769], [0.735, 9.092, 10.183], [5.62, 6.753, 7.268], [9.351, 6.058, 8.331], [2.093, 5.589, 10.226], [8.834, 5.081, 9.533], [4.083, 9.208, 5.79], [4.587, 5.206, 9.751], [9.85, 6.314, 13.382], [9.804, 0.37, 7.024], [9.679, 7.397, 9.149], [4.896, 7.964, 5.066], [0.142, 5.61, 7.426], [4.504, 1.344, 7.789], [9.622, 0.895, 15.719], [8.985, 7.628, 13.594], [0.369, 1.413, 7.729], [4.37, 0.25, 5.366], [4.81, 8.517, 10.869], [9.456, 5.36, 5.07], [3.419, 9.169, 10.381], [3.315, 7.041, 8.371], [2.022, 9.94, 10.68], [8.829, 10.217, 16.546], [8.207, 6.273, 7.217], [3.06, 4.377, 6.125], [7.349, 2.369, 6.814], [6.074, 7.5, 18.564], [9.838, 5.202, 23.878], [6.341, 8.009, 23.933], [8.031, 10.455, 19.884], [1.091, 9.16, 23.502], [9.84, 10.452, 23.879], [8.088, 3.91, 23.507], [5.148, 3.331, 18.991], [1.09, 7.69, 22.112], [1.088, 5.166, 21.92], [2.838, 5.203, 23.874], [2.32, 3.137, 16.593], [4.826, 2.727, 16.489], [2.84, 1.327, 22.404], [3.22, 8.937, 14.438], [8.091, 9.159, 23.507], [6.336, 2.76, 23.934], [6.338, 1.323, 22.409], [1.089, 3.91, 23.502], [8.087, 2.439, 22.12], [10.354, 3.22, 16.51], [2.84, 6.577, 22.404], [6.06, 4.073, 17.247], [4.598, 10.416, 21.921], [6.615, 9.091, 19.673], [2.84, 8.013, 23.929], [4.595, 5.167, 21.922], [4.59, 3.91, 23.504], [2.488, 6.399, 15.811], [2.822, 6.236, 20.259], [0.902, 10.385, 19.723], [8.09, 7.69, 22.118], [10.191, 3.775, 19.494], [6.58, 1.94, 14.488], [8.088, 5.163, 21.924], [1.234, 4.805, 15.961], [9.942, 7.595, 18.506], [3.549, 2.239, 18.15], [4.592, 7.691, 22.116], [9.837, 1.324, 22.407], [1.325, 8.778, 18.662], [8.304, 0.511, 17.9], [9.742, 8.912, 16.801], [6.009, 6.335, 20.238], [8.088, 10.414, 21.924], [9.512, 2.484, 18.318], [6.339, 5.2, 23.881], [9.63, 9.185, 19.764], [5.06, 5.74, 17.931], [0.699, 5.969, 17.808], [1.088, 10.416, 21.92], [1.19, 1.454, 16.198], [9.842, 8.012, 23.93], [4.807, 10.236, 19.827], [4.593, 9.16, 23.505], [1.087, 2.439, 22.113], [1.08, 5.151, 19.737], [0.614, 1.136, 18.106], [4.991, 0.695, 18.13], [10.133, 6.538, 20.208], [6.341, 6.574, 22.408], [4.59, 2.441, 22.114], [9.838, 6.575, 22.406], [6.34, 10.45, 23.883], [2.841, 10.453, 23.872], [8.001, 7.114, 17.976], [2.837, 2.763, 23.928], [4.222, 8.498, 19.062], [4.418, 5.055, 19.837], [2.886, 0.813, 19.942], [9.84, 2.762, 23.931], [2.68, 3.83, 19.244], [2.961, 6.653, 13.633], [1.165, 4.256, 11.723], [0.832, 6.548, 12.774], [9.725, 1.214, 20.208], [7.848, 3.258, 17.439], [2.049, 4.364, 14.109], [6.389, 1.066, 20.356], [2.994, 8.334, 17.11], [8.449, 3.146, 14.918], [5.453, 0.189, 15.874], [1.996, 10.047, 12.293], [9.613, 10.046, 13.546], [2.843, 0.538, 16.829], [7.554, 7.253, 15.567], [9.669, 2.077, 12.782], [5.478, 8.308, 16.688], [9.204, 5.246, 12.198], [4.352, 4.772, 12.406], [4.696, 3.142, 14.145]]}, "structure_after_r2SCAN": {"cell_angstrom": [10.5, 10.5, 29.0], "elements": "Si Si Si O O O O O Si O O O O O O O O O Si O Si O O O Si O O O O O Si O Si O O Si Si O Si Si Si O O O Si O O O Si O O Si O Si Si O O O O O O O O Si O O O Si Si O Si Si Hf O O Hf Hf O Hf O O O O O O Hf O Hf O Hf Hf O O Hf Hf O O O O Hf O O Hf O O O O Hf Hf Hf O Hf O O O O O Hf O O O O O Hf O Hf Hf O Hf O O O Hf O Hf O O O O O Hf O O O Pr Pr O O O O O Pr Pr Pr O Sr O Sr O O O O Pr", "tags": "1010001100100101101101001010101101011000111101100110110100011001010110001221222122211212222212121222111211211122111121211121212211112222212111211111111111111111111", "positions_angstrom": [[5.079, 5.592, 11.203], [5.356, 6.507, 5.685], [5.66, 1.401, 8.912], [4.18, 5.397, 5.524], [1.628, 4.806, 5.452], [1.114, 8.47, 7.619], [5.343, 1.65, 10.542], [6.254, 4.564, 15.153], [8.049, 5.33, 5.897], [6.78, 2.412, 8.35], [3.614, 0.877, 13.842], [6.089, 2.103, 5.833], [2.906, 4.525, 7.748], [5.672, 9.612, 11.695], [0.042, 10.028, 5.82], [7.919, 3.166, 10.953], [6.702, 5.506, 11.184], [6.75, 5.894, 5.092], [3.104, 5.539, 9.025], [7.374, 9.638, 15.185], [1.043, 8.726, 6.027], [5.61, 7.992, 9.543], [2.514, 9.02, 5.468], [9.442, 9.755, 8.153], [0.622, 1.741, 9.313], [4.476, 9.098, 7.371], [4.644, 7.163, 11.711], [7.927, 3.803, 6.405], [1.048, 0.12, 14.335], [8.487, 1.21, 6.602], [8.096, 4.768, 10.871], [1.914, 0.837, 9.812], [0.017, 8.71, 8.777], [9.782, 5.268, 14.581], [3.513, 2.834, 5.811], [2.493, 10.232, 13.707], [8.847, 1.89, 11.343], [0.571, 7.324, 5.366], [4.574, 1.642, 6.184], [4.758, 7.742, 8.205], [6.345, 0.357, 10.905], [9.769, 1.274, 10.161], [6.47, 0.01, 9.298], [7.756, 0.662, 11.632], [0.358, 5.767, 5.805], [0.886, 3.231, 9.704], [0.752, 9.079, 10.155], [5.62, 6.753, 7.268], [9.351, 6.058, 8.331], [2.11, 5.592, 10.269], [8.805, 5.032, 9.454], [4.083, 9.208, 5.79], [4.586, 5.206, 9.719], [9.706, 6.257, 13.264], [9.804, 0.37, 7.024], [9.676, 7.392, 9.151], [4.896, 7.964, 5.066], [0.142, 5.61, 7.426], [4.504, 1.344, 7.789], [9.316, 0.777, 15.468], [8.761, 7.511, 13.423], [0.369, 1.413, 7.729], [4.37, 0.25, 5.366], [4.822, 8.525, 10.838], [9.456, 5.36, 5.07], [3.466, 9.195, 10.288], [3.315, 7.041, 8.371], [2.052, 9.935, 10.581], [8.519, 10.066, 16.257], [8.207, 6.273, 7.217], [3.06, 4.377, 6.125], [7.349, 2.369, 6.814], [5.744, 7.325, 18.287], [9.469, 5.004, 23.592], [5.972, 7.81, 23.647], [7.663, 10.26, 19.598], [0.722, 8.962, 23.216], [9.471, 10.254, 23.593], [7.719, 3.711, 23.221], [4.834, 3.172, 18.749], [0.721, 7.492, 21.826], [0.719, 4.967, 21.634], [2.469, 5.004, 23.587], [2.068, 2.981, 16.349], [4.59, 2.55, 16.265], [2.471, 1.128, 22.117], [3.076, 8.84, 14.307], [7.722, 8.961, 23.22], [5.967, 2.561, 23.648], [5.97, 1.125, 22.122], [0.72, 3.712, 23.215], [7.718, 2.24, 21.834], [10.101, 3.082, 16.289], [2.471, 6.378, 22.117], [5.787, 3.909, 17.046], [4.229, 10.217, 21.635], [6.265, 8.884, 19.435], [2.471, 7.814, 23.643], [4.226, 4.968, 21.636], [4.221, 3.711, 23.218], [2.236, 6.298, 15.635], [2.466, 6.062, 19.982], [0.546, 10.189, 19.446], [7.721, 7.491, 21.831], [9.854, 3.592, 19.268], [6.39, 1.797, 14.214], [7.72, 4.964, 21.637], [1.012, 4.688, 15.785], [9.625, 7.419, 18.224], [3.252, 2.061, 17.908], [4.223, 7.492, 21.829], [9.468, 1.125, 22.12], [0.988, 8.599, 18.386], [7.917, 0.309, 17.595], [9.437, 8.765, 16.504], [5.667, 6.147, 19.956], [7.72, 10.215, 21.638], [9.206, 2.302, 18.096], [5.97, 5.002, 23.594], [9.275, 9.003, 19.459], [4.74, 5.567, 17.653], [0.386, 5.762, 17.535], [0.719, 10.217, 21.633], [0.885, 1.321, 15.962], [9.474, 7.813, 23.643], [4.46, 10.03, 19.563], [4.224, 8.962, 23.218], [0.718, 2.24, 21.826], [0.749, 4.966, 19.479], [0.277, 0.948, 17.837], [4.668, 0.496, 17.875], [9.791, 6.36, 19.908], [5.972, 6.375, 22.121], [4.221, 2.242, 21.828], [9.47, 6.376, 22.119], [5.971, 10.252, 23.596], [2.472, 10.254, 23.586], [7.675, 6.954, 17.666], [2.468, 2.564, 23.641], [3.897, 8.294, 18.779], [4.067, 4.893, 19.566], [2.54, 0.623, 19.664], [9.471, 2.563, 23.645], [2.34, 3.637, 18.992], [2.84, 6.556, 13.489], [0.969, 4.235, 11.712], [0.693, 6.555, 12.704], [9.354, 1.027, 19.913], [7.575, 3.083, 17.175], [1.967, 4.26, 13.89], [6.034, 0.872, 20.069], [2.703, 8.295, 16.828], [8.208, 3.06, 14.762], [5.239, 0.092, 15.639], [1.982, 10.025, 12.166], [9.369, 9.878, 13.364], [2.519, 0.369, 16.601], [7.19, 7.148, 15.289], [9.651, 2.219, 12.684], [5.191, 8.19, 16.418], [9.143, 5.18, 12.063], [4.362, 4.809, 12.393], [4.508, 3.061, 13.984]]}, "notes_on_the_results": {"known_limit": "Where our DFT code holds a lanthanide's 4f shell in the core, it uses pslibrary's PAW files with an added f projector. That projector was set by agreement with VASP, so a repeat in VASP isn't wholly independent. "}, "run_times": ["melt and quench of 2 cells with the learned potential PET-MAD, 64 runs (163 atoms): 2,326 to 5,967 s each on 4 vCPUs (AMD EPYC, Intel Xeon).", "r²SCAN relaxation in our DFT code, 128 runs (163 atoms): 181 to 1,067 s each on 16 vCPUs (AMD EPYC, Intel Xeon).", "HSE06 single point in our DFT code, 4 runs (163 atoms): 485 to 1,467 s each on 16 vCPUs (AMD EPYC, Intel Xeon)."]}